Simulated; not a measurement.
{"formula": "TbAg3(CN)6·3H2O", "space_group": "P6_3/mcm", "property": "effective masses", "method": {"name": "r²SCAN+rVV10 without spin–orbit coupling or phonons, as the bare bands' conductivity masses, averaged over each edge's carriers at 300 K", "program": "Our DFT code and BoltzTraP2 26.3.1", "known_error": "We have no test with 4f electrons in the core, and in our tests against HSE06 with spin–orbit coupling, r²SCAN's mean masses were 8% off for the electrons of 12 semiconductors and 13% off for the holes of nine, which were mostly too light."}, "notes": ["A carrier's mass is the harmonic mean over directions.", "The distance to the next band is the least at one k-point, among the states within 0.1 eV of the edge.", "Real 4f levels, which are left out, can lie within the gap, and then take the place of a band edge.", "The remaining notes are on the crystal's structure and ground state.", "Tb is calculated as trivalent, with its 4f electrons held in the core, so their moment and levels are left out. Its PAW file is pslibrary's, regenerated with an added f projector that was set by agreement with VASP.", "Tb's filled 4f level can really lie above the anions' bands, and narrow the gap greatly.", "r²SCAN+rVV10 puts Cu's and Ag's filled d levels too high, so such a compound's gap is typically 0.6 to 1.1 eV too narrow, and can close."], "caution": "The crystal's structure or ground state is in some doubt; see the notes after the results.", "structure": {"cell": {"a": 6.311, "c": 18.861}, "sites": [["Ag", "6f", 0.5, 0, 0], ["Tb", "2a", 0, 0, 0.25], ["C", "12k", 0.3506, 0, 0.0961], ["O", "6g", 0.6261, 0, 0.25], ["N", "12k", 0.2669, 0, 0.1509], ["H", "12k", 0.4659, 0, 0.7088]], "relaxed_in": "r²SCAN+rVV10", "starting_structure": "a measured one from the Crystallography Open Database"}, "values": {"electron_mass_mₑ": 0.52, "electron_masses_by_direction_mₑ": {"in the ab plane": 0.35, "along c": 7.5}, "electron_density_of_states_mass_mₑ": 0.81, "effective_density_of_conduction_states_at_300_K_per_cm3": 1.8e+19, "conduction_bottom_at": "Γ", "distance_to_the_next_conduction_band_eV": 0.0, "hole_mass_mₑ": 1.8, "hole_masses_by_direction_mₑ": {"in the ab plane": 1.3, "along c": 9.6}, "hole_density_of_states_mass_mₑ": 3.0, "effective_density_of_valence_states_at_300_K_per_cm3": 1.3e+20, "valence_top_at": "Γ", "distance_to_the_next_valence_band_eV": 0.0}, "ground_state": {"method": "r²SCAN+rVV10", "program": "our DFT code", "energy_above_hull_meV_per_atom": 321, "magnetic_order_without_4f_moments": "none"}, "notes_on_the_results": {"notes": ["Two bands meet at the valence top, to within 5 meV.", "The remaining notes are on the crystal's structure and ground state.", "Its volume ends 8% smaller than in the measured structure from which it began."]}, "run_times": {"this_property": ["Our DFT code, r²SCAN+rVV10 single point with band energies, 5 runs (50 atoms, 32 k-points): from 15 s (bands at 16 k-points) to 65 s (bands at 320 k-points) on 16 vCPUs (AMD EPYC), summing to 3.0 min.", "BoltzTraP2, band interpolation and Boltzmann transport (50 atoms, 6 bands, 70 irreducible k-points): 3 s on 4 vCPUs (Intel Xeon).", "Together these used 48 vCPU-minutes."]}}